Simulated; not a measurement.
{"formula": "MgZnS2", "space_group": "Cm", "property": "effective masses", "method": {"name": "r²SCAN without spin–orbit coupling or phonons, as the bare bands' conductivity masses, averaged over each edge's carriers at 300 K", "program": "The DFT code and BoltzTraP2 26.3.1", "known_error": "In our tests against HSE06 with spin–orbit coupling, r²SCAN's mean masses were 8% off for the electrons of 12 semiconductors and 13% off for the holes of nine, which were mostly too light."}, "notes": ["A carrier's mass is the harmonic mean over directions.", "The distance to the next band is the least at one k-point, among the states within 0.1 eV of the edge.", "The remaining notes are on the crystal's structure and ground state.", "The gap in r²SCAN is typically 20 to 30% too narrow, by our tests."], "structure": {"cell": {"a": 14.416, "b": 3.909, "c": 6.788, "beta": 117.96}, "sites": [["Mg", "2a", 0, 0, 0], ["Mg", "2a", 0.2449, 0, 0.9081], ["Zn", "2a", 0.494, 0, 0.4919], ["Zn", "2a", 0.7488, 0, 0.4172], ["S", "2a", 0.0535, 0, 0.7088], ["S", "2a", 0.3083, 0, 0.3136], ["S", "2a", 0.5636, 0, 0.2397], ["S", "2a", 0.8093, 0, 0.8012]], "relaxed_in": "r²SCAN", "starting_structure": "a calculated one from the Alexandria database"}, "values": {"electron_mass_mₑ": 0.26, "electron_masses_by_direction_mₑ": {"along b": 0.24, "along a": 0.25, "normal to the ab plane": 0.28}, "electron_density_of_states_mass_mₑ": 0.25, "effective_density_of_conduction_states_at_300_K_per_cm3": 3.1e+18, "conduction_bottom_at": "Γ", "distance_to_the_next_conduction_band_eV": 0.6, "hole_mass_mₑ": 1.6, "hole_masses_by_direction_mₑ": {"along b": 1.4, "at 13° from a": 1.5, "at 13° from the normal to the ab plane": 2.1}, "hole_density_of_states_mass_mₑ": 2.7, "effective_density_of_valence_states_at_300_K_per_cm3": 1.1e+20, "valence_top_at": "Γ", "distance_to_the_next_valence_band_eV": 0.0}, "ground_state": {"method": "r²SCAN", "program": "dft", "energy_above_hull_meV_per_atom": 28, "magnetic_order": "none"}, "run_times": {"this_property": ["r²SCAN single point with band energies (8 atoms, 60 k-points, bands at 85 k-points): 16 s on 4 vCPUs (AMD EPYC).", "r²SCAN single point with band energies, 4 runs (8 atoms, 60 k-points): from 9 s (bands at 275 k-points) to 12 s (bands at 320 k-points) on 16 vCPUs (AMD EPYC), summing to 43 s.", "BoltzTraP2, band interpolation and Boltzmann transport (8 atoms, 5 bands, 596 irreducible k-points): 8 s on 4 vCPUs (AMD EPYC).", "Together these used 13 vCPU-minutes."]}}